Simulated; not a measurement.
{"formula": "Ca2MgBr6", "space_group": "C2/m", "property": "band gap", "method": {"name": "HSE06, without phonons or spin–orbit coupling, but for the values that name the coupling", "program": "dft"}, "notes": ["The change that spin–orbit coupling makes to the gap is from HSE06 made self-consistent with it."], "structure": {"cell": {"a": 14.45, "b": 4.075, "c": 9.505, "beta": 102.19}, "sites": [["Ca", "4i", 0.3335, 0, 0.6744], ["Mg", "2a", 0, 0, 0], ["Br", "4i", 0.0233, 0, 0.2865], ["Br", "4i", 0.3094, 0, 0.3641], ["Br", "4i", 0.3716, 0, 0.9837]], "relaxed_in": "r²SCAN+rVV10", "starting_structure": "a calculated one from the Alexandria database"}, "values": {"band_gap_eV": 5.39, "gap_type": "direct", "valence_top_at": "Γ", "conduction_bottom_at": "Γ", "least_direct_gap_eV": 5.39, "band_gap_with_spin_orbit_eV": 5.27, "least_direct_gap_with_spin_orbit_eV": 5.27}, "ground_state": {"method": "r²SCAN+rVV10", "program": "dft", "energy_above_hull_meV_per_atom": 16, "band_gap_eV": 4.85, "magnetic_order": "none"}, "notes_on_the_results": {"on_the_method": {"known_error": "In our tests on ten ionic halides to which it gave 4 to 6 eV, HSE06 was 1.1 to 2.6 eV narrower than the measured band gap."}}, "run_times": {"this_property": ["HSE06 single point with band energies (9 atoms, 25 k-points, bands at 6 k-points): 8 s on 16 vCPUs (AMD EPYC).", "r²SCAN+SOC single point with band energies (9 atoms, 24 k-points, with a search for the band edges over many further k-points): 6 s on 16 vCPUs (AMD EPYC).", "HSE06+SOC single point (9 atoms, 25 k-points): 77 s on 16 vCPUs (Intel Xeon).", "r²SCAN single point, 2 runs (9 atoms): 11 s (36 k-points) and 13 s (144 k-points) on 4 vCPUs (Intel Xeon).", "r²SCAN single point with band energies (9 atoms, 36 k-points, bands at 85 k-points): 6 s on 16 vCPUs (AMD EPYC).", "r²SCAN single point with band energies (9 atoms, 36 k-points, bands at 5 k-points): 3 s on 4 vCPUs (AMD EPYC).", "Together these used 28 vCPU-minutes."]}}